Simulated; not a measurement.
{"formula": "K2Pt(NO2)4Cl2", "space_group": "P2_1/c", "property": "band gap", "method": {"name": "HSE06, without phonons or spin–orbit coupling, but for the values that name the coupling", "program": "dft", "known_error": "We have no test on such crystals, and in our tests on nine compounds of Pd, Pt or Ir without moments, none an oxide, fluoride or chloride, HSE06 missed the measured gap by 0.3 eV on average, either way."}, "notes": ["If this gap lies between the filled and the empty d levels of Pt, excitations within that shell can absorb light far below it.", "The change that spin–orbit coupling makes to the gap is from HSE06 made self-consistent with it.", "The remaining notes are on the crystal's structure and ground state.", "A real form can lie above another if it is made at high pressure or temperature. DFT can also misrank two forms, as r²SCAN puts rutile above anatase, and hcp Co above bcc."], "caution": "The crystal's structure or ground state is in some doubt; see the notes after the results.", "structure": {"cell": {"a": 7.66, "b": 9.706, "c": 8.693, "beta": 117.67}, "sites": [["K", "4e", 0.3505, 0.0203, 0.7095], ["Pt", "2a", 0, 0, 0], ["N", "4e", 0.1316, -0.0022, 0.2702], ["N", "4e", 0.2006, 0.657, 0.5239], ["Cl", "4e", 0.2318, 0.1643, 0.0168], ["O", "4e", 0.0289, 0.4938, 0.843], ["O", "4e", 0.2026, 0.7412, 0.1066], ["O", "4e", 0.3116, -0.0112, 0.3515], ["O", "4e", 0.3165, 0.64, 0.4649]], "relaxed_in": "r²SCAN", "starting_structure": "a measured one from the Crystallography Open Database"}, "values": {"band_gap_eV": 3.31, "gap_type": "direct", "valence_top_at": "Γ", "conduction_bottom_at": "Γ", "least_direct_gap_eV": 3.31, "band_gap_with_spin_orbit_eV": 3.35, "least_direct_gap_with_spin_orbit_eV": 3.35}, "ground_state": {"method": "r²SCAN", "program": "dft", "energy_above_hull_meV_per_atom": 29, "band_gap_eV": 2.28, "band_gap_with_spin_orbit_eV": 2.31, "magnetic_order": "none"}, "notes_on_the_results": {"notes": ["The remaining notes are on the crystal's structure and ground state.", "The crystal's relaxation moved far from the starting structure.", "Its cell's c ends 8% shorter than in the measured structure from which it began, which is beyond the usual error.", "Started from a learned potential's guess instead, DFT relaxes the crystal into another form, with space group P2_1/c and 16.39 Å³ per atom, which is 17 meV per atom lower.", "Another structure of this formula, one from the Materials Project in space group P2_1/c too but with its atoms arranged differently, lies 17 meV per atom below the crystal."]}, "run_times": {"this_property": ["HSE06 single point with band energies (34 atoms, 20 k-points, bands at 6 k-points): 49 s on 32 vCPUs (AMD EPYC).", "HSE06 single point (34 atoms, 8 k-points): 39 s on 16 vCPUs (AMD EPYC).", "HSE06+SOC single point (34 atoms, 8 k-points): 1.7 min on 32 vCPUs (AMD EPYC).", "Together these used 92 vCPU-minutes."]}}